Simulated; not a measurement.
{"formula": "C10H10Br2Cl4N2O2U", "space_group": "C2/m", "property": "electric field gradients and quadrupole couplings", "method": {"name": "r²SCAN+rVV10", "program": "dft", "known_error": "In our tests on 74 crystals, 83 quadrupole couplings of various elements lay typically 10% from the measured ones, and within 25% four times in five, though small ones can be far off."}, "notes": ["The gradients are for atoms at rest. Vzz is the tensor's principal value of largest size. A coupling is the size of eQVzz/h, for the isotope's tabulated quadrupole moment Q (Stone, IAEA, INDC(NDS)-0833, 2021). A site's number counts its element's sites in the structure's order. The gradients are calculated with harder PAW data than usual, which can change the gradients at elements other than U by about a tenth.", "Spin–orbit coupling is left out, which can move the gradients at and beside U. In our tests it moved some heavy elements' by next to nothing, and Bi's in Bi₂Se₃ by over half.", "Our tests had no ²H, and no ¹⁴N in a molecule. Where water or a CH₃, NH₃ or NH₄ group turns, a measured coupling is an average, and can be far smaller.", "The remaining notes are on the crystal's structure and ground state.", "In a crystal of molecules, the gap in r²SCAN+rVV10 was typically 35 to 45% narrower than by G₀W₀ in our tests.", "With spin–orbit coupling a gap in r²SCAN+rVV10 is usually too narrow, so it needn't be nearer the real one than the gap without."], "caution": "Some of these results are doubtful; see the notes after them.", "values": {"sites": {"N": {"Vzz_1e21_V_per_m2": 1.85, "asymmetry": 0.53, "isotope": "14N", "quadrupole_coupling_size_MHz": 0.913, "highest_NQR_line_MHz": 0.805}, "H1": {"Vzz_1e21_V_per_m2": 2.86, "asymmetry": 0.12, "isotope": "2H", "quadrupole_coupling_size_MHz": 0.198, "highest_NQR_line_MHz": 0.154}, "H2": {"Vzz_1e21_V_per_m2": 2.58, "asymmetry": 0.07, "isotope": "2H", "quadrupole_coupling_size_MHz": 0.178, "highest_NQR_line_MHz": 0.137}, "H3": {"Vzz_1e21_V_per_m2": 2.59, "asymmetry": 0.07, "isotope": "2H", "quadrupole_coupling_size_MHz": 0.179, "highest_NQR_line_MHz": 0.137}, "U": {"Vzz_1e21_V_per_m2": 75.8, "asymmetry": 0.01, "Vzz_axis": "towards a neighbouring O"}, "C1": {"Vzz_1e21_V_per_m2": -4.25, "asymmetry": 0.47}, "C2": {"Vzz_1e21_V_per_m2": -3.9, "asymmetry": 0.93}, "C3": {"Vzz_1e21_V_per_m2": 3.58, "asymmetry": 0.3}, "O": {"Vzz_1e21_V_per_m2": -0.34, "asymmetry": 0.03, "isotope": "17O", "quadrupole_coupling_size_MHz": 0.208, "highest_NQR_line_MHz": 0.062}, "Br": {"Vzz_1e21_V_per_m2": 78.1, "asymmetry": 0.21, "isotope": "79Br", "quadrupole_coupling_size_MHz": 583, "highest_NQR_line_MHz": 294}, "Cl1": {"Vzz_1e21_V_per_m2": 4.29, "asymmetry": 0.52, "isotope": "35Cl", "quadrupole_coupling_size_MHz": 8.48, "highest_NQR_line_MHz": 4.43}, "Cl2": {"Vzz_1e21_V_per_m2": 4.35, "asymmetry": 0.84, "isotope": "35Cl", "quadrupole_coupling_size_MHz": 8.6, "highest_NQR_line_MHz": 4.78}}}, "structure": {"cell": {"a": 15.488, "b": 8.568, "c": 6.925, "beta": 102.64}, "sites": [["N", "4i", 0.411, 0, 0.3076], ["H", "4i", 0.4402, 0, 0.1882], ["H", "8j", 0.0889, 0.2585, 0.6889], ["H", "8j", 0.1619, 0.2478, 0.3978], ["U", "2a", 0, 0, 0], ["C", "4i", 0.3306, 0, 0.617], ["C", "8j", 0.1074, 0.3622, 0.618], ["C", "8j", 0.1477, 0.3586, 0.4596], ["O", "4i", 0.0332, 0, 0.7695], ["Br", "4i", 0.2685, 0, 0.8207], ["Cl", "4g", 0, 0.3102, 0], ["Cl", "4i", 0.1697, 0, 0.1875]], "relaxed_in": "r²SCAN+rVV10", "starting_structure": "a measured one from the Crystallography Open Database"}, "ground_state": {"method": "r²SCAN+rVV10", "program": "dft", "energy_above_hull_meV_per_atom": 200, "magnetic_order": "none"}, "notes_on_the_results": {"notes": ["Where the asymmetry is near 1, Vzz's sign and axis say little."]}, "run_times": {"this_property": ["r²SCAN+rVV10 single point with electric field gradients (31 atoms, 96 k-points, 800 eV cutoff): 67 s on 16 vCPUs (AMD EPYC)."]}}